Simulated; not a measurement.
{"formula": "Ag2MgSnS4", "space_group": "P-42m", "property": "Seebeck coefficient against doping and temperature", "of": {"carriers": "holes"}, "method": {"name": "Boltzmann equation at a constant relaxation time, on HSE06's bands with spin–orbit coupling, as our own script fitted them to its levels and r²SCAN's", "program": "The DFT code and BoltzTraP2 26.3.1", "known_error": "In our tests on 16 doped crystals with gaps under 1 eV in r²SCAN, it missed 66 measured coefficients by 20 μV/K in the median, and nine in ten by under 70."}, "notes": ["BoltzTraP2 interpolated the bands from 137 k-points that symmetry leaves distinct, and misses further points near the edges by about 1 meV.", "Each mass is that of one parabolic band with as many holes and the same conductivity or Seebeck coefficient.", "The values without an axis are for grains of all orientations side by side.", "While one sign of carrier conducts, the coefficient depends on how the relaxation time changes with energy, and not on its length. The second set of values has scattering in proportion to the density of states, which in doped crystals missed measurements by more, nearly always falling short, and sometimes had the wrong sign.", "Doping only moves the Fermi level in the static crystal's bands, which is crude at 10²¹ per cm³. Phonon drag and polarons are left out, and whether the crystal can be so doped or so heated isn't calculated.", "The remaining notes are on the crystal's structure and ground state.", "r²SCAN puts Cu's and Ag's filled d levels too high, so such a compound's gap is typically 0.6 to 1.1 eV too narrow, and can close."], "caution": "Some of these results are doubtful; see the notes after them.", "structure": {"cell": {"a": 5.65, "c": 5.98}, "sites": [["Ag", "2e", 0.5, 0, 0], ["Mg", "1b", 0.5, 0.5, 0.5], ["Sn", "1c", 0, 0, 0.5], ["S", "4n", 0.2471, 0.2471, 0.2653]], "relaxed_in": "r²SCAN", "starting_structure": "a calculated one, made by putting other elements into a structure from the Materials Project or the Crystallography Open Database and relaxing it with the learned potential PET-OMat"}, "values": {"net_doping_per_cm3": [1e+18, 1e+19, 1e+20, 1e+21], "seebeck_coefficient_microvolt_per_K": {"300 K": [587, 390, 203, 82], "600 K": [703, 505, 312, 150], "900 K": [770, 572, 375, 193]}, "seebeck_coefficient_with_scattering_by_density_of_states_microvolt_per_K": {"300 K": [500, 306, 138, 12], "600 K": [611, 414, 222, 63], "900 K": [677, 484, 288, 118]}, "seebeck_coefficient_by_axis_microvolt_per_K": {"a": {"300 K": [594, 397, 211, 89], "600 K": [714, 516, 323, 160], "900 K": [781, 583, 386, 203]}, "c": {"300 K": [574, 377, 190, 65], "600 K": [677, 480, 286, 123], "900 K": [740, 542, 346, 164]}}, "conductivity_over_relaxation_time_1e18_per_ohm_m_s": {"300 K": [0.024, 0.24, 2.3, 19], "600 K": [0.02, 0.2, 2.0, 17], "900 K": [0.017, 0.17, 1.7, 15]}, "conductivity_over_relaxation_time_by_axis_1e18_per_ohm_m_s": {"a": {"300 K": [0.023, 0.23, 2.3, 21], "600 K": [0.021, 0.21, 2.1, 19], "900 K": [0.018, 0.18, 1.8, 17]}, "c": {"300 K": [0.026, 0.26, 2.5, 17], "600 K": [0.019, 0.19, 1.8, 14], "900 K": [0.014, 0.14, 1.3, 11]}}, "undoped_seebeck_coefficient_microvolt_per_K": {"900 K": -641}, "undoped_seebeck_coefficient_with_scattering_by_density_of_states_microvolt_per_K": {"900 K": -865}, "undoped_seebeck_coefficient_by_axis_microvolt_per_K": {"a": {"900 K": -628}, "c": {"900 K": -674}}, "undoped_conductivity_over_relaxation_time_1e18_per_ohm_m_s": {"900 K": 0.00042}, "undoped_conductivity_over_relaxation_time_by_axis_1e18_per_ohm_m_s": {"a": {"900 K": 0.00045}, "c": {"900 K": 0.00038}}, "undoped_carriers_of_each_sign_per_cm3": {"900 K": 3800000000000000.0}, "fermi_level_below_the_valence_band_top_eV": {"300 K": [-0.1, -0.04, 0.03, 0.16], "600 K": [-0.28, -0.16, -0.03, 0.12], "900 K": [-0.48, -0.31, -0.12, 0.08]}, "conductivity_mass_in_electron_masses": {"300 K": [1.2, 1.2, 1.2, 1.5], "600 K": [1.4, 1.4, 1.4, 1.6], "900 K": [1.7, 1.7, 1.7, 1.9]}, "seebeck_mass_in_electron_masses": {"300 K": [2.1, 2.1, 2.1, 2.9], "600 K": [2.5, 2.5, 2.6, 3.0], "900 K": [2.8, 2.8, 2.9, 3.0]}, "highest_power_factor_over_relaxation_time_1e10_W_per_m_K2_s": {"300 K": 13, "600 K": 38, "900 K": 56}, "doping_at_that_power_factor_per_cm3": {"300 K": 1e+21, "600 K": 1e+21, "900 K": 1e+21}, "seebeck_coefficient_at_that_power_factor_microvolt_per_K": {"300 K": 82, "600 K": 150, "900 K": 193}, "with_a_coefficient_of_at_least_100_microvolt_per_K": {"highest_power_factor_over_relaxation_time_1e10_W_per_m_K2_s": {"300 K": 12}, "doping_at_that_power_factor_per_cm3": {"300 K": 5e+20}, "seebeck_coefficient_at_that_power_factor_microvolt_per_K": {"300 K": 101}}, "gap_of_these_bands_eV": 1.58}, "ground_state": {"method": "r²SCAN", "program": "dft", "energy_above_hull_meV_per_atom": 22, "magnetic_order": "none"}, "notes_on_the_results": {"notes": ["The bands are r²SCAN's, corrected by a fit to HSE06's own levels at 42 k-points. Near the edges the fit misses a point that is left out of it by about 2 meV, on average.", "The bands have a gap of 1.58 eV, against a gap of 0.92 eV in r²SCAN with spin–orbit coupling.", "Within 0.3 eV of their top, the valence bands have maxima at Γ (one valley), at Γ (one valley, 0.03 eV lower), at A (one valley, 0.17 eV lower) and at A (one valley, 0.27 eV lower). Valleys with a barrier of under 15 meV between them count as one.", "The undoped values hang on the gap, and the coefficient above all on the assumption that electrons and holes have the same relaxation time. At 900 K they hold only for a perfect crystal, since a real one's defects can outnumber so few carriers. At 900 K the coefficient can be tens of μV/K off, since the sums count no state over 18 kT from the Fermi level. At 300 and 600 K the gap is too wide for the sums to give them.", "The highest power factor is sought among the dopings of 10¹⁷ to 10²¹ per cm³ that give the coefficient the carriers' own sign, and leave the Fermi level within 0.5 eV of the gap. At 300, 600 and 900 K it is still rising at one of those limits. At 300 K its coefficient is under 100 μV/K in size, so the carriers' own conduction of heat would leave a poor thermoelectric.", "The remaining notes are on the crystal's structure and ground state.", "Another structure of this formula, one from Alexandria in space group I-4, lies 17 meV per atom below the crystal."]}, "run_times": {"this_property": ["r²SCAN+SOC single point with band energies, 6 runs (8 atoms, 5×5×5 k-mesh): from 8 s (bands at 6 k-points) to 26 s (bands at 86 k-points) on 16 vCPUs (AMD EPYC), summing to 77 s.", "r²SCAN+SOC single point with band energies (8 atoms, 5×5×5 k-mesh, bands at 3 k-points): 19 s on 4 vCPUs (AMD EPYC).", "Gaussian-process model of a hybrid's correction to the bands, 3 runs: 1 to 2 s each on 4 vCPUs, summing to 5 s.", "HSE06+SOC single point with band energies, 2 runs (8 atoms, 3×3×3 k-mesh, light settings): 71 s (bands at 16 k-points) and 92 s (bands at 20 k-points) on 16 vCPUs (AMD EPYC).", "BoltzTraP2, band interpolation and Boltzmann transport (8 atoms, 12 bands, 137 irreducible k-points): 7 s on 4 vCPUs (Intel Xeon).", "BoltzTraP2, band interpolation and search for valleys (8 atoms, 12 bands, 137 irreducible k-points): 3 s on 4 vCPUs (Intel Xeon).", "Together these used 66 vCPU-minutes."]}}